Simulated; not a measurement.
{"property": "adsorption energy", "adsorbate": "CoCp(CO)2", "adsorbate_name": "dicarbonyl(cyclopentadienyl)cobalt", "adsorbate_formula": "C7H5CoO2", "surface": "a free monolayer of WSe₂", "series": ["Adsorption of CoCp(CO)2 on layered materials, changing the material"], "definition": "The energy of the slab with one adsorbate, less those of the relaxed clean slab and the free adsorbate, so that a negative one means binding. It has no zero-point, thermal or spin–orbit term.", "method": "Plane-wave PAW DFT, with a dipole correction and Gaussian smearing of 0.01 eV, extrapolated to none. r²SCAN+rVV10 relaxed the slabs at a cutoff of 570 eV with a shifted 2×2 mesh. rev-vdW-DF2, RPBE-D3, HSE06-D3 and ωB97M-V are self-consistent single points on those structures, at 510 eV (570 for ωB97M-V). D3 is the dftd3 library's, with zero damping for RPBE and Becke–Johnson damping for HSE06. The free adsorbate is in a box, at Γ, relaxed from a conformer that the learned potential OrbMol chose. The DFT code's cutoffs are the middle of a smooth edge, and its single points have its search for lower electronic states. The slab's runs have no spin, and that with the adsorbate was tested for a magnetic state.", "slab": "The sheet has the bulk crystal's lattice, and one atom is held so that it can't drift. Its cell has 32 Se and 16 W, and one adsorbate on one side, which is 0.66 per nm².", "search": "The learned potential PET-MAD with D3 and another learned potential proposed poses from 240 starts and 48 further moves. DFT took a few steps in 14 trials, and went on to relax 4. The search was for the whole molecule, and didn't look for its reactions, whose products may lie much lower. A further search with PET-MAD, from 80 more starts, let the molecule's ligands slip on its metal, and DFT's trials include its best whole poses. Starts were put in contact, so a barrier may lie between the gas and a structure here.", "known_errors": "Against 9 measured energies of hydrocarbons, N₂ and CO on graphite or graphene, r²SCAN+rVV10 passed our check. It missed them by 0.01 eV on average (3% of their mean), and changes between like cases by 0.02 eV (7%). The other methods' errors in the energies were 6% in rev-vdW-DF2 and 6% in RPBE-D3. None of those adsorbates had Co, so this case counts as unchecked. In 76 adsorptions of molecules on silicon and, less often, its oxide and nitride, mostly weak ones, the mean differences from our values corrected to CCSD(T) were 8% (0.05 eV) for r²SCAN+rVV10, 10% for rev-vdW-DF2, 12% for ωB97M-V, 15% for RPBE-D3 and 17% for HSE06-D3. In 70 random cases, two searches that were at least as thorough as this one differed by over 0.05 eV in five (by up to 1.2 eV, or about 50%), and in a sixth only one of them found a minimum with the molecule whole. So a lower structure is missed in a few per cent or more. In 25 cases, 1.3 to 2 times the area moved the energy by 0.02 eV on average (1%), and 0.19 at most. In 27 cases on nine crystalline faces, a slab half as thick again moved it by 0.01 eV on average (1%) and 0.08 at most, but on rutile TiO₂(110) the thickness moved it by up to 0.3 eV (12%).", "adsorption_energy_eV": {"r²SCAN+rVV10": -0.52, "rev-vdW-DF2": -0.45, "RPBE-D3": -0.59, "HSE06-D3": -0.76, "ωB97M-V": -0.6}, "agreement": "The 5 functionals agree on the sign. They span 0.31 eV, or 60% of r²SCAN+rVV10's value.", "log10_of_the_desorption_rate_per_s": {"about": "Only an estimate, which takes the binding energy for the barrier. Its prefactor of 1e16 per second is assumed, and could be off by two or three powers of ten. Each 0.1 eV of error in the energy is about another, and r²SCAN+rVV10 mostly binds too strongly, so the true rate is probably higher, and may lie outside the range. A reaction may come first.", "150 °C": {"r²SCAN+rVV10": 10, "range_over_the_functionals": [7, 11]}, "300 °C": {"r²SCAN+rVV10": 11, "range_over_the_functionals": [9, 12]}}, "in_r²SCAN+rVV10": {"geometry": {"about": "A bond here is a distance within 0.4 Å of the sum of two covalent radii, or 0.3 Å with H.", "binding": "No atom of it is within bonding distance of the surface, and it has no ordinary hydrogen bond.", "pair_that_comes_nearest_to_a_bond_ang": {"adsorbate Co to surface Se": 4.02}, "height_of_its_lowest_O_over_the_outermost_Se_ang": 3.08, "largest_move_in_the_slab_but_for_H_ang": {"Se": 0.01}, "shortest_distance_to_its_periodic_images_ang": 8.22}, "parts_of_the_energy_eV": {"straining_the_slab": 0.0, "straining_the_adsorbate": 0.0, "joining_the_two_in_those_shapes": -0.52}, "rVV10's_term_within_the_whole_eV": -0.39, "bader_charges_e": {"net_on_the_adsorbate's_atoms": -0.01}, "dipole_of_the_free_adsorbate_debye": 3.1, "shift_of_the_vacuum_level_on_adsorption_eV": -0.37, "structure": {"about": "In Å, from the slab's nearest atom, with z along the outward normal.", "cell_ang": [[13.2, 0.0, 0.0], [-6.6, 11.431, 0.0], [0.0, 0.0, 24.0]], "adsorbate": ["Co 0.68 1.18 3.78", "C 0.12 0.23 5.55", "C -1.02 0.59 4.78", "C -0.96 -0.09 3.52", "C 0.23 -0.85 3.49", "C 0.91 -0.63 4.74", "H 0.36 0.57 6.55", "H -1.80 1.26 5.09", "H -1.68 -0.01 2.72", "H 0.59 -1.46 2.68", "H 1.87 -1.05 5.01", "C 0.21 2.77 3.35", "O -0.10 3.85 3.09", "C 2.32 1.48 3.37", "O 3.43 1.70 3.12"], "nearest_atoms_of_the_slab": ["Se 0.00 0.00 0.00", "Se -3.30 0.00 0.01", "Se 1.65 -2.86 0.01", "Se 3.30 0.00 0.01", "Se -1.65 2.85 0.01", "Se 0.00 5.71 0.01", "Se 1.65 2.85 0.01", "Se 4.95 2.85 0.01", "Se -1.65 -2.86 0.01", "W 0.00 -1.91 -1.66"]}}, "orbital_levels_from_the_vacuum_eV": {"about": "A thin slab's edges differ from a thick crystal's, and may be those of either face. An empty level within 1.2 eV of the vacuum is left out.", "r²SCAN+rVV10": {"clean_slab_over_the_whole_zone": {"highest_filled": -5.35, "lowest_empty": -3.65}, "free_adsorbate": {"highest_filled": -5.24, "lowest_empty": -2.22}, "clean_slab_on_the_mesh": {"highest_filled": -5.4, "lowest_empty": -3.58}, "with_the_adsorbate_on_the_mesh": {"highest_filled": -5.03, "lowest_empty": -3.21, "shares_of_those_on_the_adsorbate": [0.05, 0.0]}}, "HSE06": {"clean_slab_over_the_whole_zone": {"highest_filled": -5.48, "lowest_empty": -3.44}, "free_adsorbate": {"highest_filled": -5.78, "lowest_empty": -1.35}, "clean_slab_on_the_mesh": {"highest_filled": -5.54, "lowest_empty": -3.36}, "with_the_adsorbate_on_the_mesh": {"highest_filled": -5.23, "lowest_empty": -3.05, "shares_of_those_on_the_adsorbate": [0.0, 0.0]}}}, "runs_below": "They are those on the slab with its adsorbate, and any that ran out of memory. The references' had like inputs, and are left out with their warnings. The first steps were stopped after six on purpose, which the DFT code can call a failure.", "run_times": ["relaxations with a learned potential, and not DFT (63 atoms): 25 s on one shared H100.", "search for poses with the learned potential PET-MAD-S 1.6.0 and D3, 2 runs (63 atoms): 753 to 1,092 s each on 16 vCPUs (AMD EPYC).", "r²SCAN+rVV10 first steps from several poses in the DFT code, 4 runs (63 atoms): 641 to 1,838 s each on 8 vCPUs (AMD EPYC, Intel Xeon).", "r²SCAN+rVV10 relaxation, 5 runs (63 atoms): 703 to 1,526 s each on 8 vCPUs (AMD EPYC, Intel Xeon).", "r²SCAN+rVV10 single point, 2 runs (63 atoms): 597 to 1,875 s each on 16 vCPUs (Intel Xeon).", "rev-vdW-DF2 and RPBE single points (63 atoms): 305 s on 8 vCPUs (Intel Xeon).", "run in the DFT code that needed more memory, 2 runs: 939 to 1,817 s each on 8 vCPUs (AMD EPYC).", "HSE06 single point (63 atoms): 1,076 s on 16 vCPUs (Intel Xeon).", "run in the DFT code that needed more memory: 4,390 s on 16 vCPUs (Intel Xeon).", "ωB97M-V single point (63 atoms): 1,921 s on 32 vCPUs (AMD EPYC)."]}